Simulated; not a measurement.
{"formula": "Rb2InPuO6", "space_group": "Fm-3m", "property": "relaxed structure and formation energy", "method": {"name": "r²SCAN", "program": "dft", "known_error": "On compounds of Pa to Cm in our tests, with or without rVV10, it missed over 50 measured formation enthalpies by 0.07 to 0.08 eV per atom and 147 volumes by 2.2% on average."}, "notes": ["A learned potential took the relaxation's first steps, and DFT finished it. No distortion of lower symmetry was looked for, except any that an order of spins or orbitals brings, so the crystal may be unstable against one.", "The values with spin–orbit coupling rest on a further run, with no atom moved and the spins started along c. All the others leave it out. With Pa to Cm we haven't tested the coupling's effect on the formation energy against measurement, and it can differ much between functionals and between programs.", "The hull is built from a list of measured and predicted phases of these elements, in the same method. Most of those were relaxed by a learned potential and then loosely by DFT, which in a few left the potential's cell as it was.", "In our tests the cohesive energies of Th to Cm missed by up to 1 eV per atom.", "The density takes Pu's mass number as 244.", "The formation energy is relative to bcc Rb, tetragonal In, distorted δ-Pu (not its usual form, antiferromagnetic in r²SCAN, unlike the real metal) and O₂ molecules.", "Our list of phases has no other structure of this formula, so none was compared.", "A partly filled 5f shell has several states in r²SCAN, and a calculation can end in one that is up to 0.1 eV per atom above the lowest, with another gap and another ranking of the magnetic orders.", "The moments on plutonium are the spins alone, without the orbital moment, which opposes the spin and is usually as large or larger. The real moments on plutonium, and their order, may be quite different, or they may vanish.", "Plutonium has no stable isotope, so this crystal is radioactive.", "Its gap is called direct or indirect in the zone of the magnetic cell, which is twice as large as the crystal's primitive cell and folds its bands. r²SCAN puts the filled 5f levels of plutonium too high and the empty ones too low, so the real gap may be much wider than r²SCAN's, as it was by 1.5 to 2 eV in our tests of three dioxides.", "With spin–orbit coupling a gap in r²SCAN is usually too narrow, so it needn't be nearer the real one than the gap without.", "r²SCAN can choose the wrong magnetic order, or give one to a crystal that really has none."], "structure": {"cell": {"a": 8.41}, "sites": [["Rb", "8c", 0.25, 0.25, 0.25], ["In", "4a", 0, 0, 0], ["Pu", "4b", 0.5, 0.5, 0.5], ["O", "24e", 0.2607, 0, 0]], "relaxed_in": "r²SCAN", "before_relaxation": {"source": "a calculated one from the Alexandria database", "space_group": "Fm-3m", "cell": {"a": 8.523}, "sites": [["Rb", "8c", 0.25, 0.25, 0.25], ["In", "4a", 0, 0, 0], ["Pu", "4b", 0.5, 0.5, 0.5], ["O", "24e", 0.2616, 0, 0]]}}, "values": {"formation_energy_eV_per_atom": -2.155, "energy_above_hull_meV_per_atom": 31, "cohesive_energy_eV_per_atom": 4.57, "band_gap_eV": 1.78, "gap_is_direct": true, "least_direct_gap_eV": 1.78, "density_g_per_cm3": 6.99, "volume_Å3_per_atom": 14.87, "magnetic_order": "antiferromagnetic", "kind_of_order_is_decided_in_this_method": true, "net_moment_μB_per_formula_unit": 0.0, "formation_energy_with_spin_orbit_eV_per_atom": -2.215, "band_gap_with_spin_orbit_eV": 1.31, "dimensions_of_bonding": 3, "is_polar": false, "nearest_neighbours_Å": {"Pu–O": 2.01, "In–O": 2.19, "Rb–O": 2.97}, "neighbours": {"Rb": "12 O at 2.97 Å [RbO₁₂ cuboctahedron]", "In": "6 O at 2.19 Å [InO₆ octahedron]", "Pu": "6 O at 2.01 Å [PuO₆ octahedron]", "O": "1 Pu at 2.01 Å, 1 In at 2.19 Å and 4 Rb at 2.97 Å"}, "shortest_distances_of_other_pairs_Å": {"Rb–In": 3.64, "Rb–Pu": 3.64}, "lowest_mixture_of_other_formulas": [{"formula": "Rb2PuO4", "space_group": "I4/mmm", "share_of_atoms": 0.7, "formation_energy_eV_per_atom": -2.46, "structure_is_from": "the Materials Project"}, {"formula": "In2O3", "space_group": "Ia-3", "share_of_atoms": 0.25, "formation_energy_eV_per_atom": -1.851, "structure_is_from": "the Materials Project"}, {"formula": "O2", "space_group": "C2/m", "share_of_atoms": 0.05, "formation_energy_eV_per_atom": -0.028, "structure_is_from": "the Materials Project"}], "energy_above_that_mixture_meV_per_atom": 31}, "notes_on_the_results": {"notes": ["Through its 6 O, In shares corners with 6 Pu. Through its 6 O, Pu shares corners with 6 In. That count leaves out Rb."]}, "run_times": {"relaxation_and_ground_state": ["The learned potential PET-OMat, first guess at the structure, which DFT may not use (10 atoms): 8 s on 4 vCPUs (AMD EPYC).", "r²SCAN single point, 8 runs: from 5 s (10 atoms, 4×4×4 k-mesh, light settings) to 39 s (10 atoms, 432 k-points, spin-polarised) on 4 vCPUs (Intel Xeon), summing to 2.4 min.", "r²SCAN single point, 3 runs (20 atoms, spin-polarised): from 15 s (32 k-points, light settings) to 29 s (216 k-points) on 16 vCPUs (Intel Xeon), summing to 69 s.", "r²SCAN relaxation (10 atoms, 4×4×4 k-mesh, spin-polarised, 5 steps): 42 s on 4 vCPUs (Intel Xeon).", "r²SCAN single point with band energies, 3 runs (20 atoms, 216 k-points, spin-polarised): from 34 s (bands at 25 k-points) to 79 s (bands at 65 k-points) on 16 vCPUs (Intel Xeon), summing to 2.7 min.", "r²SCAN single point with band energies (20 atoms, 36 k-points, bands at 11 k-points, spin-polarised): 66 s on 4 vCPUs (Intel Xeon).", "r²SCAN+SOC single point with band energies, 2 runs (20 atoms, 36 k-points): 2.1 min (bands at 11 k-points) and 6.5 min (with a search for the band edges over many further k-points) on 16 vCPUs (Intel Xeon).", "Together these used 3.6 vCPU-hours."]}}